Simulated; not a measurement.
{"formula": "Sr3Ca4Sn4", "space_group": "Immm", "property": "elastic stiffness", "method": {"name": "r²SCAN, from the stresses under strains of about 1% with the atoms relaxed, at 0 K", "program": "dft", "known_error": "In our tests of r²SCAN on semiconductors and insulators without moments, the bulk modulus was typically 6% from the measured one (167 crystals), and the shear modulus 4%, mostly too high (57). The strained cells have tetrahedra with Blöchl's correction."}, "notes": ["The constants are the independent ones, in Voigt's notation, with x along a and y in the plane of a and b.", "The first three moduli are a polycrystal's, as Hill's means of Reuss's and Voigt's bounds, and they give the sound speeds and the Debye temperature. The hydrostatic bulk modulus is a single crystal's, in the limit of zero pressure. The minimum conductivity is Cahill's estimate of what vibrations alone would carry in the same solid fully disordered, at high temperature, and isn't the crystal's.", "An elastically stable crystal can still have unstable vibrations.", "The values leave out spin–orbit coupling."], "caution": "The crystal's structure or ground state is in some doubt; see the notes after the results.", "values": {"bulk_modulus_GPa": 32.0, "shear_modulus_GPa": 19.1, "young_modulus_GPa": 47.9, "poisson_ratio": 0.25, "elastically_stable": true, "elastic_constants_GPa": {"C11": 68.2, "C12": 26.1, "C13": 11.0, "C22": 40.5, "C23": 19.3, "C33": 71.3, "C44": 13.3, "C55": 17.9, "C66": 31.7}, "density_g_per_cm3": 3.91, "hydrostatic_bulk_modulus_GPa": 31.5, "bulk_modulus_bounds_GPa": [31.5, 32.5], "shear_modulus_bounds_GPa": [17.5, 20.8], "universal_anisotropy_index": 0.99, "bulk_over_shear_modulus": 1.67, "young_moduli_along_x_y_z_GPa": [51.3, 27.2, 62.1], "linear_compressibilities_along_x_y_z_per_TPa": [7.16, 16.0, 8.59], "longitudinal_sound_speed_km_per_s": 3.84, "transverse_sound_speed_km_per_s": 2.21, "mean_sound_speed_km_per_s": 2.46, "debye_temperature_K": 224, "minimum_lattice_thermal_conductivity_W_per_m_K": 0.43}, "structure": {"cell": {"a": 5.211, "b": 8.359, "c": 17.514}, "sites": [["Sr", "2a", 0, 0, 0], ["Sr", "4j", 0.5, 0, 0.3931], ["Ca", "8l", 0, 0.2907, 0.3261], ["Sn", "4h", 0, 0.1827, 0.5], ["Sn", "4i", 0, 0, 0.2103]], "relaxed_in": "r²SCAN", "starting_structure": "a calculated one from the Alexandria database"}, "ground_state": {"method": "r²SCAN", "program": "dft", "energy_above_hull_meV_per_atom": 64, "magnetic_order": "none"}, "notes_on_the_results": {"notes": ["The remaining notes are on the crystal's structure and ground state.", "In r²SCAN, a gap as narrow as this crystal's is often half the real one, or less."]}, "run_times": {"this_property": ["r²SCAN relaxation in a fixed cell for the elastic constants, 6 runs (11 atoms, 2,048 k-points): from 2.8 min (4 steps) to 4.2 min (5 steps) on 16 vCPUs (Intel Xeon), summing to 20 min."]}}